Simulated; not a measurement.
{"formula": "CaBr2", "space_group": "Pnnm", "property": "relaxed structure and ground state", "method": {"name": "PBE", "program": "dft", "in_general": "The crystal is relaxed with density functional theory in a plane-wave PAW code, using PBE, a GGA functional, with spin. DFT starts from a learned potential's guess (PET-MAD or PET-OMat) where that lies near the starting structure, and from the starting structure too where the guess goes far. A few collinear magnetic orders are tried wherever a moment survives, and the relaxation keeps the starting symmetry unless such an order lowers it. All this is at 0 K, for perfectly ordered crystals, without zero-point energy, spin–orbit coupling, a Hubbard U or long-range dispersion forces."}, "structure": {"cell": {"a": 6.716, "b": 6.964, "c": 4.386}, "sites": [["Ca", "2a", 0, 0, 0], ["Br", "4g", 0.276, 0.3286, 0]], "relaxed_in": "PBE", "starting_structure": "a measured one from the Crystallography Open Database", "before_relaxation": {"space_group": "Pnnm", "cell": {"a": 6.584, "b": 6.871, "c": 4.342}, "sites": [["Ca", "2a", 0, 0, 0], ["Br", "4g", 0.275, 0.325, 0]]}}, "values": {"volume_Å3_per_atom": 34.19, "density_g_per_cm3": 3.24, "formation_energy_eV_per_atom": -2.049, "band_gap_eV": 4.55, "least_direct_gap_eV": 4.55, "magnetic_order": "none"}, "measured": ["Measured at an unlisted temperature: a = 6.584 Å, b = 6.871 Å and c = 4.342 Å (Brackett et al., Journal of Inorganic and Nuclear Chemistry 25, 1295, 1963; COD 4031227). The relaxed volume is 4.4% larger. In the measured cell, the relaxed fractional coordinates put every atom within 0.03 Å of its measured place."], "notes_on_the_results": {"notes": ["Relaxed CaBr₂: space group Pnnm, 6 atoms in the primitive cell, 34.19 Å³ per atom, 3.24 g/cm³", "Neighbours: Ca has 6 Br (4 at 2.91 and 2 at 2.95 Å) [CaBr₆ octahedron, angles 82 to 98°]. Br has 3 Ca (2 at 2.91 and 1 at 2.95 Å).", "Formation energy: −2.049 eV per atom, from fcc Ca (space group Fm-3m) and solid Br₂ (space group Cmce).", "Magnetism: no moments survive from a start with parallel spins.", "Band gap (PBE): 4.55 eV, direct, at Γ."]}, "run_times": {"this_calculation": ["PBE single point, 2 runs (6 atoms): 7 s (48 k-points, spin-polarised) and 11 s (180 k-points) on 4 vCPUs (Intel Xeon).", "PBE relaxation (6 atoms, 48 k-points, 6 steps): 8 s on 4 vCPUs (Intel Xeon).", "PBE single point with band energies, 2 runs (6 atoms, 48 k-points): 5 s (bands at 4 k-points) and 15 s (bands at 84 k-points) on 4 vCPUs (Intel Xeon).", "Together these used 3.1 vCPU-minutes."]}}